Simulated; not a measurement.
{"property": "binding of a point defect to a dislocation", "host": "GaAs", "host_structure": "zinc-blende", "dislocation": "perfect 60° dislocation", "burgers_vector": "1/2⟨110⟩, 4.01 Å long", "line": "⟨110⟩", "glide_plane": "{111}", "core": "As core", "form": "glide set, with a 5/7 ring and a single period (rings as seen along the line)", "defect": "interstitial Be", "series": ["Interstitials at the perfect 60° dislocation (As core) in GaAs, by defect", "Interstitial Be at the dislocations of GaAs, by dislocation"], "definition": "The defect's energy in the perfect crystal less that at its best place found at the core, each over the same cell without it, so that a positive value means attraction. The defect is defined by the atoms added and removed, and may take any shape. The main value has the Fermi level at the middle of each method's own gap, and on each side the charge that HSE06 makes stable there, among those found. The cores' own bands keep their filling.", "cell": "A periodic cell of 576 atoms, 16.0 Å long along the line, has two straight dislocations of opposite sign. Each lies 20 Å from the nearest other, and the cell was strained to cancel its mean stress, except along the line. They were begun undissociated, and the cell is too small for widely split partials. The two cores are chemically unlike, and can carry opposite charges, which shifts each one's electrostatic potential. One dislocation takes the defect.", "method": "Plane-wave PAW DFT in our DFT code, at 0 K, with no vibrations or spin–orbit coupling. Every run has a cutoff of 330 eV (the middle of its fade, and below the program's default for many elements), with our DFT code's larger frozen core for As, and Gaussian smearing of 0.01 eV. r²SCAN relaxed the structures, at its own lattice. The values in HSE06 and a dielectric-dependent r²SCAN hybrid (8.6% exact exchange, which is 1/ε∞ in r²SCAN) are single points on those. Each supercell's energy follows our DFT code's search for lower electronic states, magnetic ones included. The reference is a perfect supercell of 576 atoms with the same length along the line. Forces are under 0.02 eV/Å, at the k-point (¼, ¼, ¼). Charged cells have Kumagai and Oba's correction, with r²SCAN's static permittivity (a mean of 13.7), and the two cells are aligned by the potential at the atoms farthest from the cores. A charge counts only where our own test finds its carriers bound to the defect, and not spread through the cell or along a core. A carrier that only a hybrid's own relaxation would trap is missed.", "search": "At the core the learned potential PET-MAD made 96 relaxations, from unlike hollows and other places and from random leaps. At each charge of the main search another learned potential relaxed 76 starts. In 152 more in all, the interstitial had changed places with a near atom. DFT relaxed 20 structures: the lowest of those, and at other charges its own lowest and some with a bond opened. The perfect crystal was searched likewise, with 14 in DFT.", "known_errors": "This kind of calculation missed its small check against measurements. In Si, r²SCAN binds neutral O 44% and neutral B 90% more strongly than measured, and neutral Au 53% more weakly, though measurements average over sites. A weaker check of sites, mostly against images of nitride alloys, passed with 9 of 10: in eight cases in GaN, AlN and diamond (four from one experiment) r²SCAN puts the solute on the observed side of the core, as its size alone would, and in GaN it picks the dislocation that gathers more Al, but not the one that gathers more Mg. Binding energies in other hosts, and the charge levels, are unchecked. In 15 repeats, a cell with 1.8 times the atoms changed r²SCAN's binding by 0.025 eV (3%) on average, and by up to 0.08 eV (20%) for a charged dopant in GaAs. In 5, a longer line changed it by 0.016 eV (1%) on average. In 29 random cases, two searches from different seeds, one twice as wide and neither with exchanges of atoms, gave main values within 0.05 eV in 25. For a vacancy and an interstitial in SiC they differed by 0.6 and 0.7 eV (19 and 66%). In 6 cases the energy at some charge differed by over 0.1 eV, so the other charges and the levels are less sure. On 67 bindings in 14 semiconductors, r²SCAN in VASP differed by 0.024 eV (2%) on average, and at most by 0.18 eV (43%), for Cu in InP. That leaves out five in which VASP ended in another spin state, and those in which it gave no value. In 58 tests of r²SCAN, PBEsol and RPBE on small cells, these settings gave forces within 0.5% of those at 600 eV with the default cores.", "charge": {"at_the_core": 0, "in_the_perfect_crystal": 2}, "binding_energy_eV": {"r²SCAN": 2.01, "HSE06": 1.93, "dielectric-dependent r²SCAN hybrid": 2.09}, "agreement": "All find attraction. They span 0.16 eV, or 8% of their mean size.", "by_charge": {"+2": {"r²SCAN at the core": "3 As at 2.14–2.26 Å, 0.0 μB", "r²SCAN in the perfect crystal": "4 As + 6 Ga at 2.41–2.94 Å, 0.0 μB", "binding_eV": {"r²SCAN": 1.62, "HSE06": 1.62}}, "+1": {"r²SCAN at the core": "3 As at 2.17–2.19 Å, 1.0 μB", "r²SCAN in the perfect crystal": "4 As + 6 Ga at 2.40–2.94 Å, 1.0 μB", "binding_eV": {"r²SCAN": 2.24}}, "0": {"r²SCAN at the core": "3 As at 2.12–2.20 Å, 0.0 μB", "r²SCAN in the perfect crystal": "4 As + 1 Ga at 2.22–2.43 Å, 0.0 μB", "binding_eV": {"r²SCAN": 2.16, "HSE06": 2.09}}, "−2": {"r²SCAN at the core": "leaves electrons in a band", "r²SCAN in the perfect crystal": "not calculated"}}, "charge_levels": {"about": "Transitions between the charges that count, in eV above the perfect crystal's valence edge, so with no shallow, hydrogen-like ones. HSE06 has only the charges that r²SCAN makes stable, or nearly so, in or near its gap, at the core or in the crystal. The core's are given only within the window in which the clean core stays neutral, as judged by the clean array's bands and by opening or forming a bond to trap two carriers, with like trials of one. Here it's narrowed by a deeper trap, which separate runs found by relaxing a guest's charged form without the guest.", "r²SCAN": {"crystal's_gap": 0.96, "in_the_perfect_crystal": {"+2/0": 0.55}, "window": [0.16, 0.72], "at_the_core": {"+2/+1": 0.23, "+1/0": 0.33}, "binding_eV_with_the_Fermi_level_at_the_window's_ends": [1.62, 2.16]}, "HSE06": {"crystal's_gap": 1.36, "in_the_perfect_crystal": {"+2/0": 0.76}, "window": [0.39, 1.08], "at_the_core": {"+2/+1": 0.52, "+1/0": 0.54}, "binding_eV_with_the_Fermi_level_at_the_window's_ends": [1.62, 2.09]}}, "by_place": {"about": "r²SCAN's binding at each unlike place that it relaxed, with the charge +2 there and in the perfect crystal.", "columns": ["x from the core's middle (Å)", "y", "the clean site's volume (% over the crystal's)", "nearest atoms", "binding (eV)"], "rows": [[0.4, -0.2, 1.1, "3 As at 2.14–2.26 Å", 1.62], [3.1, -0.5, -0.4, "3 As + 1 Ga at 2.16–2.42 Å", 1.29], [1.0, -3.0, -3.5, "4 As + 1 Ga at 2.20–2.58 Å", 1.18], [4.7, -0.4, -0.1, "3 As at 2.16–2.55 Å", 1.02]]}, "structures_in_r²SCAN": {"about": "Of the main states. Atoms are given in Å from the guest, with z along the line, and at the core y normal to {111}. The crystal's nearest neighbours are 2.45 Å apart. An interstitial's clean site is the six nearest atoms of the clean cell. A Löwdin charge depends on its basis, and suits only a comparison of the two places.", "clean_core": {"period_ang": 4.01, "in_8.02_ang_of_line": {"rings_of_3_4_5_or_7_atoms": {"5": 2, "7": 6}, "atoms_without_their_four_usual_neighbours": {"As bonded to 1 As and 2 Ga": 2, "As bonded to 1 As and 3 Ga": 2}}, "shortest_and_longest_bonds_ang": {"Ga–As": [2.38, 2.63], "As–As": [2.46, 2.46]}, "least_and_greatest_bond_angle_deg": [83, 137]}, "at_the_core": {"ang_from_the_core's_middle": 0.2, "side": "level with its middle", "clean_site's_Voronoi_volume_percent_over_the_crystal's": 1.1, "electron's_potential_energy_at_the_clean_site_over_the_far_atoms'_eV": 0.18, "nearest_atoms": "3 As at 2.12–2.20 Å", "host_atoms_that_moved_over_0.3_bonds": 0, "Lowdin_charge_e": 1.37, "moment_added_to_the_cell_muB": 0.0, "atoms": ["Be 0.00 0.00 0.00", "As -2.07 -0.19 0.41", "As 0.76 0.01 2.01", "As 0.52 -0.18 -2.13", "Ga 2.81 0.79 1.23", "Ga 1.06 -2.37 1.99", "Ga -2.85 0.91 -1.52", "Ga 1.02 -2.57 -2.03", "Ga -2.28 -2.59 0.29", "Ga -2.40 0.87 2.56", "As -1.67 -0.18 -3.34", "As 2.14 -3.30 -0.02", "As 3.88 0.02 -0.80", "As 2.11 3.23 0.89", "Ga 2.60 0.84 -2.89", "As -1.86 3.25 -1.35", "As -1.19 -3.46 -1.73", "As -1.14 -3.36 2.25", "Ga 0.74 3.97 -1.15"]}, "in_the_perfect_crystal": {"nearest_atoms": "4 As + 6 Ga at 2.41–2.94 Å", "host_atoms_that_moved_over_0.3_bonds": 0, "Lowdin_charge_e": 1.48, "moment_added_to_the_cell_muB": 0.0, "charge_correction_eV": 0.22, "atoms": ["Be 0.00 0.00 0.00", "As -0.01 -2.41 0.00", "As 2.27 0.81 0.00", "As -1.14 0.81 -1.97", "As -1.14 0.81 1.97", "Ga 2.38 -1.69 0.00", "Ga -1.21 -1.68 -2.07", "Ga 1.19 1.70 -2.07", "Ga -1.21 -1.68 2.07", "Ga 1.19 1.70 2.07", "Ga -2.40 1.70 0.00"]}}, "run_times": ["r²SCAN relaxation of the host alone in the dipole's cell, with a search for lower electronic states, in our DFT code (576 atoms): 45 s on one H200.", "a search of a defect's sites and shapes, with the learned potential PET-MAD, 2 runs (576 atoms): 342 to 349 s each on 16 vCPUs (AMD EPYC, Intel Xeon).", "r²SCAN relaxation of the defect in the dipole's cell, with a search for lower electronic states, in our DFT code, 20 runs (577 atoms): 52 to 133 s each on one H100.", "relaxations with a learned potential, and not DFT, 13 runs (577 atoms): 7 to 36 s each on one shared H100.", "HSE06 single point of the defect in the dipole's cell, with a search for lower electronic states, in our DFT code, 3 runs (577 atoms): 102 to 113 s each on one H100.", "HSE06 single point of the host alone in the dipole's cell, with a search for lower electronic states, in our DFT code (576 atoms): 92 s on one H200.", "r²SCAN relaxation of carriers that the clean core traps, in the dipole's cell, with a search for lower electronic states, in our DFT code (576 atoms): 54 s on one H200.", "r²SCAN relaxation of carriers that the clean core traps, in the dipole's cell, with a search for lower electronic states, in our DFT code, 7 runs (576 atoms): 51 to 119 s each on one H100.", "dielectric-dependent r²SCAN hybrid single point of the defect in the dipole's cell, with a search for lower electronic states, in our DFT code (577 atoms): 135 s on one H100.", "dielectric-dependent r²SCAN hybrid single point of the host alone in the dipole's cell, with a search for lower electronic states, in our DFT code (576 atoms): 111 s on one H200.", "r²SCAN relaxation of the host alone in the perfect supercell, with a search for lower electronic states, in our DFT code (576 atoms): 41 s on one H100.", "r²SCAN relaxation of the defect in the perfect supercell, with a search for lower electronic states, in our DFT code, 14 runs (577 atoms): 47 to 456 s each on one H100.", "HSE06 single point of the defect in the perfect supercell, with a search for lower electronic states, in our DFT code, 2 runs (577 atoms): 98 to 101 s each on one H100.", "HSE06 single point of the host alone in the perfect supercell, with a search for lower electronic states, in our DFT code (576 atoms): 87 s on one H200.", "dielectric-dependent r²SCAN hybrid single point of the defect in the perfect supercell, with a search for lower electronic states, in our DFT code (577 atoms): 127 s on one H100.", "dielectric-dependent r²SCAN hybrid single point of the host alone in the perfect supercell, with a search for lower electronic states, in our DFT code (576 atoms): 114 s on one H200."]}